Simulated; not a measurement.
{"formula": "Zr2I3Br3", "space_group": "P-62m", "property": "refractive index and optical absorption", "method": {"name": "r²SCAN+rVV10 by independent particles, moved to HSE06's gap, without excitons, local fields, phonons or spin–orbit coupling", "program": "dft", "known_error": "In our tests on 54 crystals with direct gaps over 1.2 eV, it missed the refractive index measured below the gap by 3% on average, while Abbe numbers were about a quarter too high, and absorption near the edge was often only half the measured."}, "caution": "Some of these results are doubtful; see the notes after them.", "values": {"refractive_index_at_long_wavelengths": 2.65, "electronic_permittivity": 7.49, "refractive_index_at_589_nm": 1.84, "refractive_index_at_589_nm_by_polarisation": {"across c": 2.25, "along c": 1.02}, "birefringence_at_long_wavelengths": 1.484, "birefringence_at_589_nm": 1.226, "abbe_number": null, "onset_of_direct_absorption_at_1_per_μm_eV": 1.3, "onset_above_band_gap_eV": 0.45, "onset_of_direct_absorption_at_10_per_μm_eV": 1.41, "direct_absorption_at_589_nm_per_μm": 20, "efficiency_of_an_ideal_solar_cell_0.5_μm_thick_by_direct_absorption_percent": 20.1}, "structure": {"cell": {"a": 7.131, "c": 6.423}, "sites": [["Zr", "2e", 0, 0, 0.2672], ["I", "3f", 0.3327, 0, 0], ["Br", "3g", 0.6873, 0, 0.5]], "relaxed_in": "r²SCAN+rVV10", "starting_structure": "a calculated one from the Open Quantum Materials Database"}, "ground_state": {"method": "r²SCAN+rVV10", "program": "dft", "energy_above_hull_meV_per_atom": 9, "magnetic_order": "none"}, "notes_on_the_results": {"notes": ["Every transition is moved up by 0.60 eV, which makes the least direct gap 1.10 eV, as in HSE06. The band gap in HSE06 is 0.85 eV, and without phonons nothing is absorbed between the two.", "The transition across r²SCAN+rVV10's least direct gap, at L, is forbidden or nearly so: its Kane energy 2|p|²/m is under 0.01 eV. The first transition at that point whose mean Kane energy is 1 eV or more lies 0.41 eV higher.", "Some polarisation reaches 1 per μm at 1.28 eV, and at 2.72 eV all of them do, a spread of 1.45 eV. By axis, it is first reached at 2.72 eV across c and 1.28 eV along c.", "Up to 8 eV, the mean ε₂, smoothed by 0.1 eV, has 5 peaks, of which the lowest in energy and the most prominent are 15 at 1.5 eV, 4.7 at 4.8 eV, 4.9 at 5.9 eV and 5.7 at 6.5 eV.", "Light of 589 nm lies above the direct gap, so the index there is the real part of a complex one, which we haven't tested and which can change fast with the wavelength. The mean index doesn't rise from 656 nm to 486, where it is 2.00 and 1.80, so it has no Abbe number.", "The mean indices, the absorption, its onsets and the efficiency are from n and k averaged over the three principal polarisations, whose permittivities are the eigenvalues of the complex tensor. The electronic permittivity is the mean of those eigenvalues in the static limit, and so needn't be the mean index squared. At 589 nm the three polarisations have indices of 1.02, 2.25 and 2.25, and coefficients 4πk/λ of 60, 0.43 and 0.43 per μm. Where the polarisations differ much, a real film or powder can be far from their mean, depending on its grains' size and orientation. For the first polarisation, ε₁ is negative, and a flat face would reflect 66% of the light, so the coefficient says how fast light dies away inside the crystal, and not how much of a beam is absorbed. Strong transitions at lower photon energies push at least one polarisation's ε₁ near or below zero there. Local fields and those transitions' lifetimes would move and weaken that resonance, so the values at this wavelength are only rough.", "Sunlight (AM1.5G) offers 52.3 mA/cm² above the band gap of 0.85 eV, of which a film 500 nm thick on a mirror, with no reflection at its front, absorbs 39.2 by direct transitions. With only the radiative loss of a perfect absorber with that gap, a film's efficiency would be 20.1%. That is as uncertain as the absorption near the edge.", "The shift exceeds the gap that it corrects, so the strength of the absorption near the edge is uncertain. Local fields would lower the index and the absorption most for light polarised perpendicular to its chains. If p, d or f levels of I form a band edge, spin–orbit coupling mixes them, which can brighten a weak or forbidden transition, though not one that parity forbids, and can shrink the spread between polarisations.", "The onsets share the error of HSE06's gap. In our tests on 27 semiconductors to which it gave under 1 eV, HSE06 missed the measured gap by 0.2 eV on average.", "The remaining notes are on the crystal's structure and ground state.", "In r²SCAN+rVV10, a gap as narrow as this crystal's is often half the real one, or less."]}, "run_times": {"this_property": ["HSE06 single point with band energies (8 atoms, 80 k-points, bands at 4 k-points): 25 s on 16 vCPUs (AMD EPYC).", "r²SCAN+rVV10 single point with independent-particle optics (8 atoms, 150 k-points, 107 bands, k·p interpolation between the k-points): 39 s on 4 vCPUs (AMD EPYC).", "r²SCAN+rVV10 single point with independent-particle optics (8 atoms, 150 k-points, 1 k-point for the optics, 24 empty bands): 24 s on 4 vCPUs (AMD EPYC).", "Together these used 11 vCPU-minutes."]}}